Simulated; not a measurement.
{"formula": "Tl3OsBr2Cl6", "space_group": "C2/m", "property": "magnetic ground state among collinear orders", "method": {"name": "r²SCAN+rVV10", "program": "dft", "known_error": "On insulators without a U in our tests, it told rightly whether a magnet has a net moment or is an antiferromagnet in 124 of 135, missed measured ordered moments by 0.4 μB on average, and gave an order to 9 of 22 that really have none. Its competing phases and elements may have used any of our builds. Put on one zero, their energies agreed within 0.13 meV per atom in nine of ten, but about one magnetic run in fifty ended in another state."}, "notes": ["The moments are spins alone, and a site's is that within a sphere whose radius is about 0.4 of its atom's shortest bond. That holds only a third to three quarters of a 4d or 5d ion's spin.", "A label such as Cl1 counts that element's sites, in the structure's order.", "The values with spin–orbit coupling rest on a further run, with no atom moved and the spins started along c. All the others leave it out.", "The ground state's two gaps alone don't show whether spin–orbit coupling has inverted the bands.", "Without a U, the gap in r²SCAN+rVV10 of a compound with moments on an open d shell can be several times too narrow.", "With spin–orbit coupling a gap in r²SCAN+rVV10 is usually too narrow, unless the bands are inverted, so it needn't be nearer the real one than the gap without.", "The magnetic orders were compared without spin–orbit coupling, which is strong on Os, and can change which is lowest."], "caution": "Some of these results are doubtful; see the notes after them.", "values": {"magnetic_order": "antiferromagnetic", "kind_of_order_is_decided_in_this_method": true, "net_moment_μB_per_formula_unit": 0.0, "site_moments_μB": {"Os": [1.43, -1.43], "Cl1": [0.09, -0.09], "Cl2": [0.08, -0.08]}, "with_spin_orbit": {"sizes_of_spin_moments_μB": {"Os": 1.35}}, "without_it_on_the_same_k_points": {"sizes_of_spin_moments_μB": {"Os": 1.43}}, "list_of_orders": [{"order": "the ground state's order (spins opposed in all of the Os–Os pairs at 5.52 Å, none at 8.22 Å and all at 8.94 Å)", "energy_meV_per_magnetic_atom": -69}, {"order": "spins opposed in all of the Os–Os pairs at 5.52 Å, all at 8.22 Å and half at 8.94 Å", "energy_meV_per_magnetic_atom": -52}, {"order": "spins opposed in none of the Os–Os pairs at 5.52 Å, none at 8.22 Å and all at 8.94 Å", "energy_meV_per_magnetic_atom": -41}, {"order": "spins opposed in all of the Os–Os pairs at 5.52 Å, none at 8.22 Å and none at 8.94 Å", "energy_meV_per_magnetic_atom": -32}, {"order": "parallel spins", "energy_meV_per_magnetic_atom": 0}]}, "structure": {"cell": {"a": 15.78, "b": 8.237, "c": 5.496, "beta": 92.98}, "sites": [["Tl", "2a", 0, 0, 0], ["Tl", "4f", 0.25, 0.25, 0.5], ["Os", "2d", 0, 0.5, 0.5], ["Br", "4i", 0.1999, 0, 0.06], ["Cl", "4i", 0.3866, 0, 0.7479], ["Cl", "8j", 0.0691, 0.3007, 0.7298]], "relaxed_in": "r²SCAN+rVV10", "starting_structure": "a calculated one from the Alexandria database"}, "ground_state": {"method": "r²SCAN+rVV10", "program": "dft", "energy_above_hull_meV_per_atom": 92}, "notes_on_the_results": {"notes": ["By their coarse meshes of k-points, the list's energies can be several meV off.", "Spins are opposed in all of the Os–Os pairs at 5.50 Å.", "This is the lowest state found from seven collinear starts. The list's distances and energies, per Os, are from rougher runs with fewer k-points, on the structure relaxed from parallel spins. With the two compared states relaxed and with the full k-points, this state lies 71 meV per Os below parallel spins. The list leaves out further states, from −29 up. In the list, the state at 0 is a metal."]}}